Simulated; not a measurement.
{"formula": "Hf2Co2Pt", "space_group": "P4/mbm", "property": "magnetic ground state among collinear orders", "method": {"name": "r²SCAN", "program": "dft", "known_error": "On metals of V to Ni other than oxides and halides in our tests, it told rightly whether a magnet has a net moment or is an antiferromagnet in 82 of 96, made strong magnets' net moments 14% too large on average, and gave moments to 13 of 22 that have no magnetic order. Its competing phases and elements may have used any of our builds. Put on one zero, their energies agreed within 0.13 meV per atom in nine of ten, but about one magnetic run in fifty ended in another state."}, "notes": ["The moments are spins alone, and a site's is that within a sphere whose radius is about 0.4 of its atom's shortest bond.", "The values with spin–orbit coupling rest on a further run, with no atom moved and the spins started along c. All the others leave it out.", "The polarisation is averaged over about 0.1 eV.", "Moments that are too large can reverse the polarisation's sign, as they do in iron.", "r²SCAN puts the magnetic metals Cr, Fe and Co too low in energy beside many of their compounds, so one that has been made can seem unstable, most of all where that element is among its competing phases.", "In our tests r²SCAN made most magnetic metals' net moments too large, a few by over half. A weak moment can be several times too large, and even a large one may not be real."], "caution": "Some of these results are doubtful; see the notes after them.", "values": {"magnetic_order": "ferromagnetic", "kind_of_order_is_decided_in_this_method": false, "net_moment_μB_per_formula_unit": 1.48, "magnetisation_T": 0.22, "site_moments_μB": {"Hf": -0.12, "Co": 1.06}, "spin_polarisation_at_fermi_level_percent": 8, "with_spin_orbit": {"sizes_of_spin_moments_μB": {"Co": 1.06}, "net_spin_moment_μB_per_formula_unit": 1.53}, "without_it_on_the_same_k_points": {"sizes_of_spin_moments_μB": {"Co": 1.07}, "net_spin_moment_μB_per_formula_unit": 1.52}, "list_of_orders": [{"order": "parallel spins", "energy_meV_per_magnetic_atom": 0}, {"order": "spins opposed in none of the Co–Co pairs at 2.31 Å, none at 3.30 Å and all at 3.86 Å", "energy_meV_per_magnetic_atom": 6.7}, {"order": "spins opposed in none of the Co–Co pairs at 2.31 Å, none at 3.30 Å and half at 3.86 Å", "energy_meV_per_magnetic_atom": 12.6}, {"order": "spins opposed in none of the Co–Co pairs at 2.31 Å, half at 3.30 Å and none at 3.86 Å", "energy_meV_per_magnetic_atom": 30}, {"order": "spins opposed in all of the Co–Co pairs at 2.31 Å, none at 3.30 Å and half at 3.86 Å (0.8 μB on Co)", "energy_meV_per_magnetic_atom": 125}]}, "structure": {"cell": {"a": 6.854, "c": 3.291}, "sites": [["Hf", "4g", 0.1807, 0.6807, 0], ["Co", "4h", 0.3806, 0.8806, 0.5], ["Pt", "2b", 0, 0, 0.5]], "relaxed_in": "r²SCAN", "starting_structure": "a calculated one from the Alexandria database"}, "ground_state": {"method": "r²SCAN", "program": "dft", "energy_above_hull_meV_per_atom": 114}, "notes_on_the_results": {"notes": ["By their coarse meshes of k-points, the list's energies can be several meV off.", "The magnetic order is undecided, since the lowest states are too close to rank with confidence. One of them has opposed spins and no net moment, and the values are for another.", "This is the lowest state found from 12 collinear starts. The list's distances and energies, per Co, are from rougher runs with fewer k-points, on the structure relaxed from parallel spins. With the two compared states relaxed and with the full k-points, the best other state lies 3.9 meV per Co higher. The list leaves out further states, from +37 up."]}}